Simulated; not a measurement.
{"formula": "BiAuO2", "space_group": "P2_1/m", "property": "band gap under pressure", "method": {"name": "r²SCAN, from cells of slightly less and more volume with the shape and atoms relaxed, at 0 K", "program": "dft", "known_error": "In our tests of r²SCAN on nine mostly stiff crystals without moments, the gap's dE/d ln V was on average 1.0 eV from the measured one and its dE/dP 7 meV per GPa, though a soft crystal's error per GPa can be many times that."}, "notes": ["The slopes leave out spin–orbit coupling, which can change them.", "The remaining notes are on the crystal's structure and ground state.", "In our tests on compounds of Rh, Ir, Pd, Pt or Au with oxygen or a halogen, the gap in r²SCAN was typically 30 to 50% narrower than HSE06's, which may itself be too wide.", "With spin–orbit coupling a gap in r²SCAN is usually too narrow, so it needn't be nearer the real one than the gap without."], "caution": "Some of these results are doubtful; see the notes after them.", "values": {"gap_slope_with_pressure_meV_per_GPa": null, "gap_slope_with_log_volume_eV": 3.2, "least_direct_gap_slope_with_log_volume_eV": 3.89, "hydrostatic_bulk_modulus_GPa": null}, "structure": {"cell": {"a": 6.435, "b": 3.612, "c": 6.717, "beta": 116.11}, "sites": [["Bi", "2e", 0.0695, 0.25, 0.2657], ["Au", "2e", 0.4706, 0.25, 0.8115], ["O", "2e", 0.1215, 0.25, 0.6925], ["O", "2e", 0.8172, 0.25, 0.9171]], "relaxed_in": "r²SCAN", "starting_structure": "a calculated one from the Materials Project"}, "ground_state": {"method": "r²SCAN", "program": "dft", "energy_above_hull_meV_per_atom": 49, "band_gap_eV": 1.31, "band_gap_with_spin_orbit_eV": 1.05, "magnetic_order": "none"}, "notes_on_the_results": {"notes": ["With 2% less and more volume (steps of 0.02 in ln V), and the shape and atoms relaxed, the pressure changes by +1.30 and −1.10 GPa, which is a bulk modulus of 60.0 GPa. Each 1% of volume changes a by 0.21%, b by 0.24% and c by 0.47%, and the angles too. Since layers, chains and molecules are too easily squeezed without dispersion forces, that modulus can't be trusted, and nor can a slope per GPa, so neither counts as a result.", "The r²SCAN gap changes by −64 meV when squeezed and by +64 meV when stretched, so dE/d ln V is 3.20 eV and dE/dP is −53.3 meV per GPa.", "The least direct gap changes by −79 meV when squeezed and by +76 meV when stretched, so its dE/d ln V is 3.89 eV and its dE/dP is −64.7 meV per GPa.", "The remaining notes are on the crystal's structure and ground state.", "Learned potentials relaxed some other structures of this formula and put them higher, and DFT didn't calculate them, so one may still be lower."]}, "run_times": {"this_property": ["r²SCAN relaxation in a fixed cell, 9 runs (8 atoms, 270 k-points): from 8 s (1 step) to 16 s (6 steps) on 16 vCPUs (AMD EPYC), summing to 1.9 min.", "r²SCAN single point with band energies, 3 runs (8 atoms, 64 k-points): from 8 s (bands at 74 k-points) to 9 s (bands at 81 k-points) on 4 vCPUs (AMD EPYC), summing to 26 s.", "Together these used 32 vCPU-minutes."]}}